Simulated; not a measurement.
{"formula": "RbGaGeS4", "space_group": "P2_1", "property": "electric field gradients and quadrupole couplings", "method": {"name": "r²SCAN+rVV10", "program": "dft", "known_error": "In our tests on 74 crystals, 83 quadrupole couplings of various elements lay typically 10% from the measured ones, and within 25% four times in five, though small ones can be far off."}, "notes": ["The gradients are for atoms at rest. Vzz is the tensor's principal value of largest size. A coupling is the size of eQVzz/h, for the isotope's tabulated quadrupole moment Q (Stone, IAEA, INDC(NDS)-0833, 2021). A site's number counts its element's sites in the structure's order.", "The remaining notes are on the crystal's structure and ground state.", "The gap in r²SCAN+rVV10 is typically 20 to 30% too narrow, by our tests."], "caution": "Some of these results are doubtful; see the notes after them.", "structure": {"cell": {"a": 6.863, "b": 16.186, "c": 7.325, "beta": 112.23}, "sites": [["Rb", "2a", 0.0214, 0, 0.1705], ["Rb", "2a", 0.4588, 0.7962, 0.816], ["Ga", "2a", 0.0875, 0.6717, 0.2851], ["Ga", "2a", 0.3342, 0.4841, 0.4766], ["Ge", "2a", 0.1784, 0.3184, 0.5387], ["Ge", "2a", 0.4174, 0.1232, 0.7342], ["S", "2a", 0.0862, 0.8085, 0.361], ["S", "2a", 0.09, 0.3932, 0.2651], ["S", "2a", 0.2239, 0.6006, 0.566], ["S", "2a", 0.241, 0.1345, 0.9294], ["S", "2a", 0.2631, 0.6643, 0.0762], ["S", "2a", 0.282, 0.1981, 0.4555], ["S", "2a", 0.3959, 0.9942, 0.6311], ["S", "2a", 0.4315, 0.3964, 0.7473]], "relaxed_in": "r²SCAN+rVV10", "starting_structure": "a guess, made by putting other elements into another crystal's structure, and relaxing or resizing it with learned potentials"}, "values": {"sites": {"Rb1": {"Vzz_1e21_V_per_m2": 2.26, "asymmetry": 1.0, "isotope": "87Rb", "quadrupole_coupling_size_MHz": 7.31, "highest_NQR_line_MHz": 4.21}, "Rb2": {"Vzz_1e21_V_per_m2": 1.95, "asymmetry": 0.67, "isotope": "87Rb", "quadrupole_coupling_size_MHz": 6.29, "highest_NQR_line_MHz": 3.37}, "Ga1": {"Vzz_1e21_V_per_m2": -3.66, "asymmetry": 0.19, "Vzz_axis": "towards a neighbouring S", "isotope": "69Ga", "quadrupole_coupling_size_MHz": 15.1, "highest_NQR_line_MHz": 7.61}, "Ga2": {"Vzz_1e21_V_per_m2": -4.78, "asymmetry": 1.0, "isotope": "69Ga", "quadrupole_coupling_size_MHz": 19.8, "highest_NQR_line_MHz": 11.4}, "Ge1": {"Vzz_1e21_V_per_m2": -2.37, "asymmetry": 0.95, "isotope": "73Ge", "quadrupole_coupling_size_MHz": 11.2, "highest_NQR_line_MHz": 1.73}, "Ge2": {"Vzz_1e21_V_per_m2": 2.77, "asymmetry": 0.38, "isotope": "73Ge", "quadrupole_coupling_size_MHz": 13.1, "highest_NQR_line_MHz": 2.16}, "S1": {"Vzz_1e21_V_per_m2": -14.1, "asymmetry": 0.96, "isotope": "33S", "quadrupole_coupling_size_MHz": 23.6, "highest_NQR_line_MHz": 13.5}, "S2": {"Vzz_1e21_V_per_m2": -13.6, "asymmetry": 0.8, "isotope": "33S", "quadrupole_coupling_size_MHz": 22.8, "highest_NQR_line_MHz": 12.5}, "S3": {"Vzz_1e21_V_per_m2": -12.6, "asymmetry": 0.47, "isotope": "33S", "quadrupole_coupling_size_MHz": 21.2, "highest_NQR_line_MHz": 11.0}, "S4": {"Vzz_1e21_V_per_m2": -14.0, "asymmetry": 0.88, "isotope": "33S", "quadrupole_coupling_size_MHz": 23.4, "highest_NQR_line_MHz": 13.1}, "S5": {"Vzz_1e21_V_per_m2": -13.7, "asymmetry": 0.91, "isotope": "33S", "quadrupole_coupling_size_MHz": 23.0, "highest_NQR_line_MHz": 13.0}, "S6": {"Vzz_1e21_V_per_m2": -17.3, "asymmetry": 0.53, "isotope": "33S", "quadrupole_coupling_size_MHz": 29.0, "highest_NQR_line_MHz": 15.2}, "S7": {"Vzz_1e21_V_per_m2": -13.9, "asymmetry": 0.88, "isotope": "33S", "quadrupole_coupling_size_MHz": 23.3, "highest_NQR_line_MHz": 13.0}, "S8": {"Vzz_1e21_V_per_m2": -13.6, "asymmetry": 0.91, "isotope": "33S", "quadrupole_coupling_size_MHz": 22.8, "highest_NQR_line_MHz": 12.8}}}, "ground_state": {"method": "r²SCAN+rVV10", "program": "dft", "energy_above_hull_meV_per_atom": 0, "magnetic_order": "none"}, "notes_on_the_results": {"notes": ["By Löwdin's projections, Ga1's p orbital along the axis of Vzz holds 0.59 electrons, and the two across it 0.56 each on average; Ga2's p orbital along the axis of Vzz holds 0.60 electrons, and the two across it 0.55 each on average. These counts move charge from anions to cations, so they compare only between sites with like neighbours, and to about 0.03 electron. In our tests an imbalance of under 0.2 electron followed the gradient poorly.", "Where the asymmetry is near 1, Vzz's sign and axis say little."]}, "run_times": {"this_property": ["r²SCAN+rVV10 single point with electric field gradients (28 atoms, 60 k-points): 18 s on 16 vCPUs (AMD EPYC).", "r²SCAN+rVV10 single point (28 atoms, 60 k-points): 27 s on 16 vCPUs (AMD EPYC).", "Together these used 12 vCPU-minutes."]}}